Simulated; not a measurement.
{"formula": "Tl3NiMn2Cl9", "space_group": "P-3m1", "property": "magnetic ground state among collinear orders", "method": {"name": "r²SCAN+U (U = 2.4 eV on Ni and 1.7 eV on Mn)", "program": "dft", "known_error": "On oxides and halides with a U in our tests, it told rightly whether a magnet has a net moment or is an antiferromagnet in 158 of 184, missed measured ordered moments by 0.3 μB on average, and gave an order to 10 of 11 that really have none. Its competing phases and elements may have used any of our builds. Put on one zero, their energies agreed within 0.13 meV per atom in nine of ten, but about one magnetic run in fifty ended in another state."}, "notes": ["The moments are spins alone, and a site's is that within a sphere whose radius is about 0.4 of its atom's shortest bond.", "The values with spin–orbit coupling rest on a further run, with no atom moved and the spins started along c. All the others leave it out.", "In our tests on five chlorides and bromides, the gap in r²SCAN with a U was up to 1.5 eV too narrow."], "caution": "Some of these results are doubtful; see the notes after them.", "values": {"magnetic_order": "antiferromagnetic", "kind_of_order_is_decided_in_this_method": true, "net_moment_μB_per_formula_unit": 0.0, "site_moments_μB": {"Ni": [1.64, -1.64], "Mn": [4.43, -4.43]}, "with_spin_orbit": {"sizes_of_spin_moments_μB": {"Ni": 1.64, "Mn": 4.43}}, "without_it_on_the_same_k_points": {"sizes_of_spin_moments_μB": {"Ni": 1.64, "Mn": 4.43}}, "list_of_orders": [{"order": "the ground state's order (spins opposed in all of the Mn–Ni pairs at 4.96 Å and all of the Mn–Mn pairs at 5.02 Å)", "energy_meV_per_magnetic_atom": -75}, {"order": "Mn opposed to Ni (spins opposed in all of the Mn–Ni pairs at 4.96 Å and none of the Mn–Mn pairs at 5.02 Å)", "energy_meV_per_magnetic_atom": -64}, {"order": "spins opposed in 2/3 of the Mn–Ni pairs at 4.96 Å and 2/3 of the Mn–Mn pairs at 5.02 Å", "energy_meV_per_magnetic_atom": -55}, {"order": "parallel spins", "energy_meV_per_magnetic_atom": 0}]}, "structure": {"cell": {"a": 7.014, "c": 8.596}, "sites": [["Tl", "1a", 0, 0, 0], ["Tl", "2d", "1/3", "2/3", 0.3371], ["Ni", "1b", 0, 0, 0.5], ["Mn", "2d", "1/3", "2/3", 0.8285], ["Cl", "3e", 0.5, 0, 0], ["Cl", "6i", 0.163, 0.837, 0.6619]], "relaxed_in": "r²SCAN+U (U = 2.4 eV on Ni and 1.7 eV on Mn)", "starting_structure": "a calculated one from the Alexandria database"}, "ground_state": {"method": "r²SCAN+U", "program": "dft", "energy_above_hull_meV_per_atom": 20}, "notes_on_the_results": {"notes": ["By their coarse meshes of k-points, the list's energies can be several meV off.", "Spins are opposed in all of the Mn–Ni pairs at 4.94 Å and in all of the Mn–Mn pairs at 5.01 Å. The spins form alternating (001) layers, 2.9 Å apart. The pairs that Cl bridges at over 140° are Mn–Cl–Ni at 4.94 Å (180°), all opposed; and Mn–Cl–Mn at 5.01 Å (180°), all opposed.", "This is the lowest state found from ten collinear starts. The list's distances and energies, per Ni or Mn atom, are from rougher runs with fewer k-points, on the structure relaxed from parallel spins. With the two compared states relaxed and with the full k-points, this state lies 77 meV per Ni or Mn atom below parallel spins. The list leaves out further states, from −50 up."]}}